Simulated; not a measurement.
{"formula": "Na2LiBr3", "space_group": "Immm", "property": "refractive index and optical absorption", "method": {"name": "r²SCAN+rVV10 by independent particles, moved to HSE06's gap, without excitons, local fields, phonons or spin–orbit coupling", "program": "dft", "known_error": "In our tests on 54 crystals with direct gaps over 1.2 eV, it missed the refractive index measured below the gap by 3% on average, while Abbe numbers were about a quarter too high, and absorption near the edge was often only half the measured."}, "notes": ["The onsets rest on HSE06's gap, which is too narrow in such halides, and leave out excitons, which lower a real edge and so take back part of that error. In our tests on five, that gap lay from 1.5 eV under the measured edge of absorption to 0.3 above it.", "The remaining notes are on the crystal's structure and ground state.", "The gap of a halide in r²SCAN+rVV10 is typically 25 to 35% too narrow, by our tests."], "caution": "Some of these results are doubtful; see the notes after them.", "values": {"refractive_index_at_long_wavelengths": 1.73, "electronic_permittivity": 2.99, "refractive_index_at_589_nm": 1.76, "birefringence_at_long_wavelengths": 0.001, "birefringence_at_589_nm": 0.001, "abbe_number": 37, "onset_of_direct_absorption_at_1_per_μm_eV": 5.66, "onset_above_band_gap_eV": 0.03, "onset_of_direct_absorption_at_10_per_μm_eV": 6.4, "direct_absorption_at_589_nm_per_μm": 0, "efficiency_of_an_ideal_solar_cell_0.5_μm_thick_by_direct_absorption_percent": 0.0}, "structure": {"cell": {"a": 4.044, "b": 5.795, "c": 12.223}, "sites": [["Na", "4i", 0, 0, 0.3313], ["Li", "2a", 0, 0, 0], ["Br", "2d", 0.5, 0, 0.5], ["Br", "4j", 0.5, 0, 0.1559]], "relaxed_in": "r²SCAN+rVV10", "starting_structure": "a calculated one from the Alexandria database"}, "ground_state": {"method": "r²SCAN+rVV10", "program": "dft", "energy_above_hull_meV_per_atom": 13, "magnetic_order": "none"}, "notes_on_the_results": {"notes": ["Every transition is moved up by 0.48 eV, which makes the least direct gap 5.63 eV, as in HSE06. That is also its band gap.", "The transition across r²SCAN+rVV10's least direct gap, at Γ, is allowed: its Kane energy 2|p|²/m is 6.99 eV, as a mean over polarisations (9.8 along a, 11 along b and 0.00 along c). That is summed over the 2 transitions within about 0.03 eV of the lowest. Another strong transition lies only 0.06 eV higher, and isn't counted.", "The polarisations' onsets lie close together: their spread, from where one reaches 1 per μm to where all do, is 0.05 eV.", "Up to 13 eV, the mean ε₂, smoothed by 0.1 eV, has peaks of 7.5 at 8.7 eV and 6.1 at 10.6 eV.", "Spin–orbit coupling, which is left out, narrows the least direct gap by 0.18 eV, and may move the onsets by as much."]}, "run_times": {"this_property": ["HSE06 single point with band energies (6 atoms, 48 k-points, bands at 2 k-points): 7 s on 16 vCPUs (Intel Xeon).", "r²SCAN+rVV10 single point with independent-particle optics (6 atoms, 128 k-points, 48 bands, k·p interpolation between the k-points): 39 s on 4 vCPUs (Intel Xeon).", "r²SCAN+rVV10 single point with independent-particle optics (6 atoms, 128 k-points, 1 k-point for the optics, 16 empty bands): 13 s on 4 vCPUs (Intel Xeon).", "Together these used 5.3 vCPU-minutes."]}}